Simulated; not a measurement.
{"formula": "AgGaSnSe4", "space_group": "I-4", "property": "refractive index and optical absorption", "method": {"name": "r²SCAN+rVV10 by independent particles, moved to HSE06's gap, without excitons, local fields, phonons or spin–orbit coupling", "program": "dft", "known_error": "In our tests on 54 crystals with direct gaps over 1.2 eV, it missed the refractive index measured below the gap by 3% on average, while Abbe numbers were about a quarter too high, and absorption near the edge was often only half the measured."}, "notes": ["The onsets share the error of HSE06's gap. In our tests on 80 compounds of Cu or Ag, HSE06 missed the measured gap by 0.35 eV on average, and was usually too narrow.", "The remaining notes are on the crystal's structure and ground state.", "r²SCAN+rVV10 puts Cu's and Ag's filled d levels too high, so such a compound's gap is typically 0.6 to 1.1 eV too narrow, and can close."], "caution": "Some of these results are doubtful; see the notes after them.", "values": {"refractive_index_at_long_wavelengths": 2.73, "electronic_permittivity": 7.46, "refractive_index_at_589_nm": 3.14, "birefringence_at_long_wavelengths": 0.042, "birefringence_at_589_nm": 0.005, "abbe_number": null, "onset_of_direct_absorption_at_1_per_μm_eV": 1.78, "onset_above_band_gap_eV": 0.03, "onset_of_direct_absorption_at_10_per_μm_eV": 2.43, "direct_absorption_at_589_nm_per_μm": 4.8, "efficiency_of_an_ideal_solar_cell_0.5_μm_thick_by_direct_absorption_percent": 26.8}, "structure": {"cell": {"a": 5.834, "c": 10.883}, "sites": [["Ag", "2a", 0, 0, 0], ["Ga", "2b", 0, 0, 0.5], ["Sn", "2c", 0, 0.5, 0.25], ["Se", "8g", 0.2153, 0.2519, 0.6329]], "relaxed_in": "r²SCAN+rVV10", "starting_structure": "a calculated one from the Materials Project"}, "ground_state": {"method": "r²SCAN+rVV10", "program": "dft", "energy_above_hull_meV_per_atom": 10, "magnetic_order": "none"}, "notes_on_the_results": {"notes": ["Every transition is moved up by 0.54 eV, which makes the least direct gap 1.75 eV, as in HSE06. That is also its band gap.", "The transition across r²SCAN+rVV10's least direct gap, at Γ, is allowed: its Kane energy 2|p|²/m is 6.08 eV, as a mean over polarisations (6.4 across c and 5.4 along c). That is summed over the 3 transitions within about 0.03 eV of the lowest.", "The polarisations' onsets lie close together: their spread, from where one reaches 1 per μm to where all do, is 0.02 eV.", "Up to 9 eV, the mean ε₂, smoothed by 0.1 eV, has peaks of 5.6 at 2.7 eV, 9.2 at 3.9 eV and 11 at 5.3 eV.", "Light of 589 nm lies above the direct gap, so the index there is the real part of a complex one, which we haven't tested and which can change fast with the wavelength. The mean index rises by 0.2748 from 656 to 486 nm, for an Abbe number of 7.8, which doesn't count, since the crystal absorbs at or near those wavelengths.", "Sunlight (AM1.5G) offers 21.1 mA/cm² above the band gap of 1.75 eV, of which a film 500 nm thick on a mirror, with no reflection at its front, absorbs 20.1. With only the radiative loss of a perfect absorber with that gap, a film's efficiency would be 26.8%.", "Spin–orbit coupling, which is left out, narrows the least direct gap by 0.12 eV, and may move the onsets by as much."]}, "run_times": {"this_property": ["HSE06 single point with band energies (7 atoms, 75 k-points, bands at 5 k-points): 24 s on 16 vCPUs (AMD EPYC).", "r²SCAN+rVV10 single point with independent-particle optics (7 atoms, 5×5×5 k-mesh, 89 bands, k·p interpolation between the k-points): 36 s on 4 vCPUs (AMD EPYC).", "r²SCAN+rVV10 single point with independent-particle optics (7 atoms, 5×5×5 k-mesh, 1 k-point for the optics, 12 empty bands): 32 s on 4 vCPUs (AMD EPYC).", "Together these used 11 vCPU-minutes."]}}